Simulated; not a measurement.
{"formula": "Sr2MgZn3Ge4", "space_group": "P-4m2", "property": "plasma frequency and Fermi velocity", "method": {"name": "r²SCAN", "program": "The DFT code and BoltzTraP2 26.3.1", "known_error": "In our tests on 28 metals, its plasma frequencies missed the measured ones by 13% in the median and were mostly too high, most of all in the magnets Fe and FeSn, at 1.7 and 2.6 times the measured."}, "notes": ["BoltzTraP2 interpolated the bands from 4301 irreducible k-points. The sums over the Fermi surface are at 300 K, without spin–orbit coupling. The plasma frequency is Drude's, unscreened. All electrons are taken to have one mean free path λ, which isn't calculated. Correlations that make electrons heavier are left out."], "values": {"plasma_frequency_eV": 4.91, "rms_fermi_velocity_1e5_m_per_s": 9.58, "resistivity_times_mean_free_path_1e-16_ohm_m2": 22.1, "lowest_plasma_frequency_eV": 1.42, "highest_plasma_frequency_eV": 5.92, "resistivity_times_mean_free_path_along_best_axis_1e-16_ohm_m2": 15.6, "resistivity_times_mean_free_path_along_worst_axis_1e-16_ohm_m2": 143}, "structure": {"cell": {"a": 4.39, "c": 10.852}, "sites": [["Sr", "2g", 0, 0.5, 0.2576], ["Mg", "1a", 0, 0, 0], ["Zn", "1b", 0.5, 0.5, 0], ["Zn", "2g", 0, 0.5, 0.6304], ["Ge", "1c", 0.5, 0.5, 0.5], ["Ge", "1d", 0, 0, 0.5], ["Ge", "2g", 0, 0.5, 0.8593]], "relaxed_in": "r²SCAN", "starting_structure": "a calculated one from the Alexandria database"}, "ground_state": {"method": "r²SCAN", "program": "dft", "energy_above_hull_meV_per_atom": 1, "magnetic_order": "none"}, "notes_on_the_results": {"notes": ["The plasma frequency is 5.92 eV in the ab plane and 1.42 along c, with a root mean square of 4.91. On their own k-mesh, these sums have 0.21 states per eV and atom at the Fermi level.", "The resistivity times λ is 15.6 × 10⁻¹⁶ Ω m² in the ab plane and 143 along c, with a harmonic mean of 22.1."]}, "run_times": {"this_property": ["r²SCAN single point with band energies (10 atoms, 256 k-points, bands at 50 k-points): 32 s on 4 vCPUs (AMD EPYC).", "r²SCAN single point with band energies, 11 runs (10 atoms, 256 k-points): from 17 s (bands at 105 k-points) to 1.7 min (bands at 2,150 k-points) on 16 vCPUs (AMD EPYC), summing to 8.6 min.", "BoltzTraP2, band interpolation and Boltzmann transport, 5 runs (10 atoms, 6 bands): from 8 s (50 irreducible k-points) to 24 s (1,560 irreducible k-points) on 4 vCPUs (AMD EPYC), summing to 58 s.", "BoltzTraP2, band interpolation and Boltzmann transport (10 atoms, 6 bands, 4,301 irreducible k-points): 2.7 min on 32 vCPUs (AMD EPYC).", "Together these used 3.8 vCPU-hours."]}}